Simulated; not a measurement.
{"step": "SiH2Cl2* → SiHCl2* + H*", "covered_by": "(EtCp)*, 3 in the cell, or 1.9 a nm²", "abbreviations": {"EtCp": "ethylcyclopentadienyl, C7H9"}, "face": "NiSi(111)", "about": "Part of a network of reactions for the thermal atomic layer deposition of NiSi on itself. The slab was cut from the crystal at rev-vdW-DF2's lattice (a = 5.156, b = 3.364, c = 5.600 Å), and is 8.2 Å thick, with its lowest 57% of atoms held and Ni and Si outermost. In rev-vdW-DF2 it had the lowest surface energy, by only 1 to 3%, of 39 endings of 9 low-index faces that aren't polar, each in its smallest cell, at chemical potentials midway between those of the film's equilibria with its two neighbouring solids. In rev-vdW-DF2's tests of this slab with Cl, CO and an adatom, a finer k-mesh than the energies' moved an energy of adsorption by up to 0.01 eV (0.8%), a wider cell (where the site was the same) by 0.009 eV (0.7%), and more held layers by 0.03 eV (2.3%), where the percentages are of those energies' mean size.", "method": "Plane-wave PAW DFT in our DFT code. rev-vdW-DF2 made the structures and vibrations, from starts that learned potentials proposed, and r²SCAN+rVV10, optB88-vdW and RPBE are single points on those structures. optB88-vdW is close kin to rev-vdW-DF2, so their agreement shows little. RPBE has no dispersion, so it binds large fragments too weakly, to the slab and to each other. A star marks what is adsorbed. Energies are electronic, with no zero-point energy unless they say so. PET-MAD ran with D3 dispersion. The slab is Ni56Si64, with its lowest 68 atoms held, in a cell of 1.54 nm² by 27.5 Å, with a dipole correction. Its k-mesh is 2×2 shifted for structures and 3×3 shifted for energies, which are extrapolated from a Gaussian smearing of 0.2 eV. Each energy had a search for lower electronic states. rev-vdW-DF2's also tested for a magnet, and the other methods have spin only where it found one. In a bond or a structure the slab's atoms are marked (s) and the layer's (l), and z is from the slab's highest atom under the layer alone. Atoms count as bonded within 1.22 times the sum of their covalent radii plus 0.1 Å, and hollows of different stacking aren't told apart. Wavenumbers are with the slab held still, so by the reduced mass the stretch of a bond to one of its atoms is too low, by up to about half where that atom is much the lighter. The layer is held still too, so the stretch of a heavy atom's bond to one of its light atoms can be several times too low. The layer's copies are spectators, and whatever the equation names is added to them. Every structure has that same count, which stay whole on the slab but are arranged anew, and its energy is taken against the layer alone, as its own search arranged it, which needn't be the lowest way. What is added can squeeze the spectators into the rest of a small cell, which can cost more than on a wide face at this coverage. Only a metal atom that is added, bare or in a complex, may bond to spectators, and not if one of its ligands is their like. Any other bond to one counts as another species, and so as another step. Whether such a layer would form, or last at a process's temperature, isn't tested here. Each reactant and product is at its lowest found, in a cell of its own with the whole layer. But SiH2Cl2* was sought by landing the free molecule, so a lower form may lie behind a barrier. A path may pass through such a form, and the values still count from the given one.", "the_layer_alone_in_rev-vdW-DF2": {"copies_by_their_bonds": {"C to 1 Si (×3)": 3}}, "search": "The learned potential PET-MAD began 18 scans and 40 guesses with the bonds half made, tried tops in 80 further arrangements of the spectators, and refined the lowest. DFT tried 3 of its lowest paths, and a lower one may exist. Moves between sites, of the spectators too, are taken to be faster than the step.", "known_errors": ["Against 15 barriers of small molecules on Ru, Rh, Ir and NiAl, derived from measurements (three are those of functionals that match molecular beams, one of them RPBE), the mean absolute error was 0.41 eV (46% of the mean size) in rev-vdW-DF2, 0.50 (55%) in r²SCAN+rVV10, 0.35 (39%) in optB88-vdW and 0.16 (18%) in RPBE. On average rev-vdW-DF2 put the 7 from the gas 0.56 eV (77%) too low, the 5 splittings on the surface 0.29 eV (31%) too low and the 3 recombinations 0.28 eV (22%) too high. In rev-vdW-DF2, 29 differences between them of over 0.2 eV (0.87 on average) were 58% off, and 86% had the right sign. So rev-vdW-DF2 missed our pass mark (0.2 eV and 25%, with differences under 50% off and 85% right in sign). RPBE met it. Trends between faces are barely tested. No measured case had a halogen, a precursor or a large ligand, or was on Mo or a silicide.", "That check is of clean faces. Among spectators only two values were checked, water's binding among O on Ru and CO's barrier to burning among O on Rh (with 0.44 of a layer, against the measured 0.5), and the mean absolute error was 0.18 eV (20% of the mean size) in rev-vdW-DF2, 0.33 (37%) in r²SCAN+rVV10, 0.18 (21%) in optB88-vdW and 0.27 (30%) in RPBE. These are too few for a pass.", "A lower arrangement may exist. A fragment that is no step's reactant has seldom had such a start.", "Of 161 random states and tops on covered faces, a search twice as long from another seed found one lower by over 0.1 eV for 29 (18%), by 1.12 eV at most, and only a higher one for 25. It found one for 1 of the 2 that had none.", "In 14 random cases with no spin in the narrower cells, VASP's r²SCAN+rVV10 gave the saddles' heights over their two ends within 0.008 eV of this program's on average (1.0% of their mean size), and 0.04 eV at worst."], "outcome": "On the lowest proposed path DFT found no saddle, and its start relaxed straight to the products. The top is no stationary point: DFT relaxed it with its reacting coordinates held where PET-MAD's path was highest, and with springs on any other bond within the adsorbate that was about to part.", "reaction_energy_eV": {"covered": {"rev-vdW-DF2": -1.32, "r²SCAN+rVV10": -1.49, "optB88-vdW": -1.29, "RPBE": -1.31, "range": "0.20 eV, 15% of their mean size (0.20 eV without RPBE)", "signs": "agree"}, "clean": {"rev-vdW-DF2": -1.27, "r²SCAN+rVV10": -1.47, "optB88-vdW": -1.24, "RPBE": -1.21}}, "in_rev-vdW-DF2": {"apart": {"SiH2Cl2*": "it lies clear of the slab", "SiHCl2*": "Si to 1 Si", "H*": "H to 1 Si"}, "along_the_path": {"top": {"eV_against_the_top_on_the_structures_mesh": 0.0, "parting_Si2–H4_Å": 2.07, "bonded": "Si to 1 Ni and 1 Si; H to 1 Ni"}, "after": {"eV_against_the_top_on_the_structures_mesh": -0.17, "parting_Si2–H4_Å": 2.82, "bonded": "Si to 1 Ni and 1 Si; H to 1 Ni and 1 Si"}}, "at_the_top": {"bonds_to_the_slab_Å": {"Si2–Ni(s)": [2.28], "Si2–Si(s)": [2.73], "H4–Ni(s)": [1.5]}, "own_bonds_Å": {"Cl1–Si2": 2.13, "Si2–H3": 1.5, "Si2–Cl5": 2.13}, "bader_charge_e": -0.28, "bader_charges_e": {"Cl1": -0.75, "Si2": 2.02, "H3": -0.63, "H4": -0.17, "Cl5": -0.75}, "work_function_eV": {"the_layer_alone": 3.83, "with_it": 4.16}, "wavenumbers_cm-1": "227i 43 48 66 112 126 198 281 425 441 493 692 729 1899 2100", "to_the_nearest_spectators_Å": ["Cl5–H(l) 2.80", "Cl5–H(l) 2.97", "Cl1–H(l) 3.44"], "structure_Å": "Cl1 0.00 0.00 3.24; Si2 -1.74 0.16 2.02; H3 -2.24 1.55 2.26; H4 -0.93 -1.46 1.02; Cl5 -3.13 -0.96 3.18; Ni(s) -1.60 -0.70 -0.08; Si(s) -0.26 1.22 -0.02; H(l) -1.72 -3.23 2.34; H(l) -5.65 -1.85 4.48; H(l) 2.69 2.08 2.78"}}, "notes": ["Some of the clean face's values are from a cell of another width.", "The two faces' tops are bound in unlike ways, so their difference includes a change of path.", "Where a top lies below the reactants or the products, the barrier is only the rise to the higher of those.", "In RPBE the reactant lies above the free molecule at this structure, so barriers and rates from that state mean little there."], "doubts": ["The barrier to getting through the layer from the gas has no estimate here, and may be what limits this step.", "Some of these results are doubtful; see the notes after them."], "notes_on_the_results": {"doubts": ["In rev-vdW-DF2 2 of 5 starts of SiH2Cl2* didn't stay as they were. The lowest of those became SiHCl2* + H*, 0.42 eV below the given state, which may be short-lived."]}, "run_times": ["a search for a fragment's layers with the learned potential PET-MAD (200 atoms): 2,948 s on 16 vCPUs (AMD EPYC).", "anneals by molecular dynamics, and relaxations with a learned potential, and not DFT (168 atoms): 89 s on one shared H100.", "relaxations with a learned potential, and not DFT (168 atoms): 2 s on one shared H100.", "rev-vdW-DF2 relaxation of a slab in our DFT code, 4 runs (168 atoms): 301 to 651 s each on 16 vCPUs (AMD EPYC).", "rev-vdW-DF2 single point on a slab in our DFT code, with a search for lower electronic states, 3 runs (168 to 173 atoms): 46 to 1,004 s each on 16 vCPUs (AMD EPYC, Intel Xeon).", "a search for a fragment's poses with the learned potential PET-MAD (125 atoms): 690 s on 16 vCPUs (AMD EPYC).", "a search for a step's saddles with the learned potential PET-MAD, 2 runs (125 to 173 atoms): 2,945 to 5,385 s each on 16 vCPUs (Intel Xeon).", "a search for a fragment's poses among spectators with the learned potential PET-MAD (173 atoms): 1,598 s on 16 vCPUs (Intel Xeon).", "rev-vdW-DF2 search for a saddle and its ends in our DFT code, with the learned potential PET-MAD choosing the steps (173 atoms): 1,297 s on 16 vCPUs (AMD EPYC).", "r²SCAN+rVV10 single point on a slab in our DFT code, with a search for lower electronic states, 2 runs (168 to 173 atoms): 475 to 559 s each on 16 vCPUs (AMD EPYC, Intel Xeon).", "optB88-vdW single point on a slab in our DFT code, with a search for lower electronic states, 2 runs (168 to 173 atoms): 131 to 217 s each on 16 vCPUs (AMD EPYC, Intel Xeon).", "RPBE single point on a slab in our DFT code, with a search for lower electronic states, 2 runs (168 to 173 atoms): 120 to 141 s each on 16 vCPUs (AMD EPYC).", "rev-vdW-DF2 force constants of an adsorbate by finite differences in our DFT code (173 atoms): 2,105 s on 16 vCPUs (Intel Xeon)."]}